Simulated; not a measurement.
{"formula": "SrRu2Zn2B", "space_group": "P4/mmm", "property": "surface energy and work function", "of": {"face": "(1 0 1)", "termination": "half a plane of RuB, with Zn at 0.82 Å beneath it as cut"}, "method": {"name": "r²SCAN on a slab", "program": "dft", "known_error": "In our r²SCAN tests on four faces of Fe and Ni, work functions were 0.25 to 1.0 eV too low, and Fe's mean surface energy matched measurement; other magnets' are untested."}, "notes": ["The slab was started in the crystal's magnetic order, and no other was tried at the face.", "The surface stress is rough: in our test on one face of a metal, it went from 0.8 to 1.9 N/m with the mesh and the thickness.", "The cut leaves half of one plane on each side, and a face that ends in a whole plane can have very different values.", "The cut breaks 13.5 Sr–Ru (3.53 Å), 13.5 Sr–Zn (3.28 Å), 6.7 Ru–Ru (2.97 Å), 6.7 Ru–Zn (2.56 Å), 3.4 Ru–B (2.10 Å), 3.4 Sr–B (2.83 Å) and 3.4 Zn–Zn (2.74 Å) bonds per nm², for the two new faces together.", "The slab is bare and stoichiometric. A learned potential (PET-OMat) chose its cut and starting positions, from which r²SCAN relaxed it. A reconstruction may have been missed, and no other thickness was tried."], "caution": "The crystal's structure or ground state is in some doubt; see the notes after the results.", "structure": {"cell": {"a": 4.207, "c": 5.659}, "sites": [["Sr", "1a", 0, 0, 0], ["Ru", "2e", 0, 0.5, 0.5], ["Zn", "2h", 0.5, 0.5, 0.2423], ["B", "1b", 0, 0, 0.5]], "relaxed_in": "r²SCAN", "starting_structure": "a calculated one, made by putting other elements into a structure from the Materials Project or the Crystallography Open Database and relaxing it with the learned potential PET-OMat", "slab": {"atoms": 48, "thickness_A": 13.5, "surface_cell": {"a": 4.21, "b": 14.1, "gamma": 90.0}}}, "values": {"surface_energy_J_per_m2": 1.54, "work_function_eV": 3.98, "tensile_surface_stress_averaged_over_directions_N_per_m": 1.1, "outer_atoms_move_out_from_slab_middle_A": {"Ru": -0.11, "B": -0.03}}, "ground_state": {"method": "r²SCAN", "program": "dft", "energy_above_hull_meV_per_atom": 30, "magnetic_order": "ferromagnetic", "kind_of_order_is_decided_in_this_method": false}, "notes_on_the_results": {"notes": ["Another cut of this face gives 1.55 J/m², as the mean of its two sides.", "The remaining notes are on the crystal's structure and ground state.", "The magnetic order is undecided, since the lowest states are too close to rank with confidence. DFT often gives a metal weak moments that the real one lacks, so this one's may not be real."]}, "run_times": {"this_property": ["The learned potential PET-OMat, first guess at the structure, which DFT may not use (6 atoms): 10 s on 4 vCPUs (AMD EPYC).", "The learned potential PET-OMat, screening and relaxations of candidate slabs, 3 runs (at most 96 atoms): from 30 s (1 face) to 4.2 min (12 faces) on 16 vCPUs (AMD EPYC), summing to 5.5 min.", "r²SCAN relaxation in a fixed cell, 6 runs (spin-polarised, cell with vacuum): from 24 s (12 atoms, 81 k-points, 4 steps) to 3.0 min (48 atoms, 27 k-points, 5 steps) on 16 vCPUs, summing to 11 min.", "r²SCAN single point, 10 runs (spin-polarised): from 10 s (6 atoms, 2,028 k-points) to 8.5 min (48 atoms, 52 k-points, cell with vacuum) on 16 vCPUs, summing to 15 min.", "Together these used 8.2 vCPU-hours.", "These runs were for 5 cuts of its faces together."]}}